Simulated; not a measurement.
{"formula": "FeNiAl5", "space_group": "Amm2", "property": "orbital make-up of the electronic states", "method": {"name": "r²SCAN, with Löwdin's projections of the states", "program": "our DFT code", "known_error": "In our tests on 61 crystals, our DFT code and VASP agreed within 0.05 eV on a centre and 1 point on a share nine times in ten, but another choice of orbitals often changes a share by 10 to 60% of itself, and typically moves a centre by 0.1 eV, or by 0.3 for an early metal's d and 0.7 for a metal's p."}, "notes": ["Our DFT code projects the states on free atoms' orbitals, made orthogonal by Löwdin's method, and our own script averages over energy, so counts and shares are approximate.", "A shell's centre is the mean energy of the middle 80% of its filled states, over all its element's atoms, and its marks are the means around their 10% and 90% points. Its count includes its share of the bonds, so a formally empty shell has one too.", "Energies are from the Fermi level, and states are counted down to −12 eV, or −17 for Al 3p. A shell may have gaps between its marks, so its centre is a mean and needn't be a level. Weight in a distant band can pull a mark far out, and the centre too.", "Densities of states are of both spins, and are converged to about 5%, except beside narrow peaks and in dips. Those at the Fermi level are averaged over about 0.1 eV, so beside a steep edge they take in its tail.", "The rest of the states lies in shells that aren't named, such as most elements' outer s, or in no orbital, as between the atoms. Most metals' empty p shells aren't projected on, so their neighbours' counts and shares take in part of that weight.", "The remaining notes are on the crystal's structure and ground state.", "r²SCAN puts the magnetic metals Cr, Fe and Co too low in energy beside many of their compounds, so one that has been made can seem unstable, most of all where that element is among its competing phases."], "structure": {"cell": {"a": 7.598, "b": 7.631, "c": 13.252}, "sites": [["Fe", "2a", 0, 0, 0], ["Fe", "2b", 0.5, 0, 0.3331], ["Fe", "4d", 0, 0.1907, 0.7305], ["Ni", "2a", 0, 0, 0.5417], ["Ni", "2b", 0.5, 0, 0.7949], ["Ni", "4e", 0.5, 0.1864, 0.6037], ["Al", "2a", 0, 0, 0.1993], ["Al", "2b", 0.5, 0, 0.1395], ["Al", "4c", 0.1852, 0, 0.8598], ["Al", "4c", 0.2468, 0, 0.6684], ["Al", "4c", 0.3084, 0, 0.4721], ["Al", "4d", 0, 0.2088, 0.4033], ["Al", "4e", 0.5, 0.2074, 0.9318], ["Al", "8f", 0.1898, 0.2049, 0.0718], ["Al", "8f", 0.3021, 0.2045, 0.2665]], "relaxed_in": "r²SCAN", "starting_structure": "a calculated one from the Materials Project"}, "values": {"filled_shells": {"Fe 3d": {"electrons_per_atom": 7.3, "centre_eV": -1.52, "lower_mark_eV": -3.4, "upper_mark_eV": -0.4}, "Ni 3d": {"electrons_per_atom": 8.9, "centre_eV": -2.64, "lower_mark_eV": -4.0, "upper_mark_eV": -1.5}, "Al 3p": {"electrons_per_atom": 2.2, "centre_eV": -4.31, "lower_mark_eV": -8.6, "upper_mark_eV": -1.1}}, "states_at_the_fermi_level_per_eV_per_atom": 0.19, "mean_states_per_eV_per_atom_in_ranges_from_the_fermi_level": {"−1.5 to 0 eV": 0.63, "−0.3 to 0 eV": 0.43, "0 to 0.3 eV": 0.17, "0 to 1.5 eV": 0.33}, "shares_at_the_fermi_level_percent": {"Fe 3d": 44, "Al 3p": 34, "Ni 3d": 10, "the rest": 13}, "states_at_the_fermi_level_per_eV_per_atom_of_its_element": {"Fe 3d": 0.58, "Ni 3d": 0.14, "Al 3p": 0.09}}, "ground_state": {"method": "r²SCAN", "program": "our DFT code", "energy_above_hull_meV_per_atom": 44, "magnetic_order": "none"}, "notes_on_the_results": {"notes": ["Within 1.5 eV of the Fermi level the density of states, per eV and atom and averaged over about 0.1 eV, is highest (0.98) at −1.30 eV. Within 1.5 eV of the Fermi level it is lowest (0.16) at +0.10 eV."]}, "run_times": {"this_property": ["Our DFT code, r²SCAN single point with density of states (28 atoms, 180 k-points, 900-point k-mesh for the density of states): 3.9 min on 16 vCPUs (Intel Xeon)."]}}